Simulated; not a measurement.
{"formula": "PdGeIrO6", "space_group": "P-31c", "property": "Mössbauer parameters", "of": {"nucleus": "193Ir"}, "method": {"name": "r²SCAN", "program": "dft", "known_error": "These runs use the DFT code's usual PAW data, as the ground state did."}, "notes": ["The hyperfine field rests on the calculated magnetic order, leaves out its orbital and dipolar parts, which can be as large, and isn't given as a value. It has hardly been tested at this nucleus, and may be several times off.", "Spin–orbit coupling is left out, which can move the gradients at and beside Ir. In our tests it moved some heavy elements' by next to nothing, and Bi's in Bi₂Se₃ by over half.", "The gradients are those of the magnetic state, whose order, uneven filling of the orbitals or slight distortion can give a site a gradient or an asymmetry that the structure's symmetry forbids.", "The gradient at Ir depends on how its open d shell is filled, which spin–orbit coupling, left out here, can change. In our tests on four salts of Fe with nearly degenerate d orbitals, the splittings were mostly 1.6 to 3 times too large.", "The remaining notes are on the crystal's structure and ground state.", "Without a U, r²SCAN can turn an insulating oxide or halide with moments into a metal.", "The magnetic orders were compared without spin–orbit coupling, which is strong on Ir, and can change which is lowest.", "r²SCAN can give a metal moments that are too large, or that the real one lacks, and can choose the wrong order."], "caution": "The crystal's structure or ground state is in some doubt; see the notes after the results.", "values": {"sites": {"Ir": {"isomer_shift_mm_per_s": -0.17, "quadrupole_splitting_mm_per_s": 1.97, "Vzz_1e21_V_per_m2": 12.7, "asymmetry": 0, "Vzz_axis": "along c", "contact_hyperfine_field_T": null}}}, "structure": {"cell": {"a": 4.998, "c": 8.612}, "sites": [["Pd", "2b", 0, 0, 0], ["Ge", "2c", "1/3", "2/3", 0.25], ["Ir", "2d", "2/3", "1/3", 0.25], ["O", "12i", 0.0095, 0.3587, 0.1296]], "relaxed_in": "r²SCAN", "starting_structure": "a calculated one from the Alexandria database"}, "ground_state": {"method": "r²SCAN", "program": "dft", "energy_above_hull_meV_per_atom": 114, "magnetic_order": "ferromagnetic"}, "notes_on_the_results": {"notes": ["The parameters are for atoms at rest. Velocities are for the γ ray of 73 keV. The splitting has the sign of eQVzz, for the ground level's tabulated quadrupole moment Q of +751 mb (Stone, IAEA, INDC(NDS)-0833, 2021).", "At Ir the calculation gives a contact hyperfine field of −34.0 T, counted as positive along the crystal's net spin moment.", "By Löwdin's projections in the DFT code, Ir's d orbitals hold 6.83 electrons, and dxy + dx²−y² − (dxz + dyz)/2 − dz² is +0.04, with z along the axis of Vzz. These counts move charge from anions to cations, so they compare only between sites with like neighbours, and to about 0.03 electron. A positive imbalance makes Vzz more positive, but uneven p orbitals, which aren't counted, often outweigh it.", "The isomer shift is against Ir metal, from the density at the nucleus by a straight line that is fitted to the measured shifts of 7 sites. So few sites make the known error itself unsure, and five of them are complex ions, which we calculated in salts of our own choice.", "The remaining notes are on the crystal's structure and ground state.", "The Pd and Ir ions lie on a symmetry axis and, by a rough count from the net moment, may have their d level partly filled, and no run started from a Jahn–Teller distortion that alternates from ion to ion. So r²SCAN could have missed a gap that needs such a distortion, or an order of the orbitals or charges.", "Spin–orbit coupling takes the ground state's density of states at the Fermi level from 0.29 to 0.36 per eV per atom."]}, "run_times": {"this_property": ["r²SCAN single point with electric field gradients (18 atoms, 1,296 k-points, spin-polarised): 59 s on 16 vCPUs (Intel Xeon).", "r²SCAN single point with electric field gradients on a coarser k-mesh as a check (18 atoms, 600 k-points, spin-polarised): 4.6 min on 4 vCPUs (Intel Xeon).", "r²SCAN single point (18 atoms, 600 k-points, spin-polarised): 51 s on 16 vCPUs (Intel Xeon).", "Together these used 48 vCPU-minutes."]}}